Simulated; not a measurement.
{"material": "amorphous Al₄₉Hf₃₈Zr₁₃ oxide", "family": "amorphous high-κ oxides", "design": {"base": "Al", "second": "Hf", "second_percent": 38, "third": "Zr", "third_percent": 13, "fourth": null, "fourth_percent": 0, "nitrogen": 0}, "nominal_atomic_percent": {"Al": 17.79, "Hf": 13.79, "O": 63.7, "Zr": 4.72}, "method": "One cell of this glass, which learned potentials quenched from the melt and DFT then relaxed. One cell's values scatter about the glass's. Springs kept the hot anions from pairing. So fast a quench leaves more disorder than a real glass has, and the composition may really crystallise or unmix. VASP then calculated the cells in r²SCAN+rVV10 at one k-point, without spin. A cell counts as relaxed if no force is over 0.15 eV/Å. A learned potential proposes how the ions follow a strain or a field, and directions in which it slides are pinned. That can leave one cell's modulus a fifth too high. The moduli are Voigt's averages, an upper bound. Neighbours are counted within 1.32 times the cation's usual distance to its three nearest anions, and their means are over the cations. The mean bond length averages each kind of bond's median. The formation energy is from the elements' crystals and molecules, whose runs had their own cutoff and k-meshes, with no correction. The electrons' responses are plain r²SCAN's. The spectrum is of independent electrons on a finer mesh, with the empty bands raised by HSE06's shift. Tauc's line is fitted where α is 30,000 to 200,000 per cm, and no gap is given where it ends well below the cells' lowest transitions. The index is at 633 nm, from ε∞ in a finite field, with that spectrum's dispersion.", "check_against_measurements": {"summary": "Against measurements on dense films and bulk glasses of oxides and oxynitrides, this method's mean error, and its root-mean-square error in a change, were: density 1% low and 5% (45 cases); Young's modulus 18% low and 21% (29 cases); index 1% high and 3% (34 cases); dielectric constant κ 3% low and 37% (76 cases); Tauc gap 13% low and 23% (31 cases, and 1 with no value). Over amorphous materials of all sorts, they were 1% high and 2% for 50 bond lengths, and 1% high and 13% for 53 coordination numbers. No formation energy or thermal conductivity was compared.", "properties": {"density": {"bar": "met", "least_change_taken_as_resolved": "12%"}, "Young's modulus": {"bar": "missed, with an error in a change of 21% (23% among films), against a bar of 11% and 64% for predicting no change", "least_change_taken_as_resolved": "26%"}, "refractive index": {"bar": "missed, with an error in a change of 4.1% among films, against a bar of 3.5% and 19% for predicting no change", "least_change_taken_as_resolved": "7%"}, "dielectric constant κ": {"bar": "missed, with an error in a change of 37% (45% among films), against a bar of 15% and 90% for predicting no change", "least_change_taken_as_resolved": "57%"}, "Tauc gap": {"bar": "missed, with an error in a change of 23%, against a bar of 9% and 39% for predicting no change", "least_change_taken_as_resolved": "26%"}, "mean bond length": {"bar": "missed, with an error in a change of 2.7% among films, against a bar of 2% and 22% for predicting no change", "least_change_taken_as_resolved": "4%"}, "mean coordination number": {"bar": "missed, with an error in a change of 13% (15% among films), against a bar of 10% and 69% for predicting no change", "least_change_taken_as_resolved": "17%"}}}, "atoms_in_the_cell": {"Al": 18, "Hf": 14, "O": 65, "Zr": 5}, "density_g_per_cm3": 6.314, "mean_coordination": 5.757, "mean_bond_length_angstrom": 2.0, "formation_energy_ev_per_atom": -3.449, "static_dielectric_constant": 15.577, "refractive_index": 1.94, "tauc_gap_ev": 5.555, "electronic_dielectric_constant": 3.669, "hse06_gap_between_levels_at_gamma_ev": 5.262, "failures": ["It gave no elastic constants. They came out unstable, which this method's noise can cause."], "structure_from_the_learned_potential": {"cubic_cell_side_angstrom": 10.588, "positions_angstrom": {"Al": [[3.581, 1.701, 4.642], [1.456, 9.826, 10.456], [2.238, 9.878, 4.834], [1.192, 4.886, 10.477], [7.464, 4.609, 6.51], [7.58, 5.749, 3.206], [0.07, 1.177, 4.114], [3.46, 0.92, 9.873], [9.821, 4.009, 8.686], [6.402, 4.56, 9.493], [10.45, 7.73, 10.517], [2.13, 8.617, 7.958], [9.626, 2.701, 6.484], [7.467, 0.079, 3.184], [1.669, 6.525, 5.388], [10.026, 5.031, 5.135], [1.621, 4.52, 7.43], [2.82, 5.474, 1.781]], "Hf": [[2.202, 2.167, 2.261], [5.651, 10.015, 6.253], [7.245, 1.584, 8.285], [4.225, 7.45, 10.376], [4.343, 2.804, 7.361], [4.692, 4.449, 4.313], [9.054, 10.048, 5.686], [9.506, 1.196, 0.7], [7.255, 7.428, 8.919], [3.841, 7.507, 3.588], [0.382, 8.074, 3.094], [6.305, 1.975, 1.056], [4.224, 10.049, 1.715], [8.992, 4.746, 0.915]], "O": [[5.322, 0.946, 7.648], [3.829, 8.049, 8.441], [8.935, 8.169, 6.063], [3.136, 9.061, 0.254], [7.753, 2.897, 5.844], [6.152, 8.313, 10.355], [7.444, 6.061, 1.38], [0.652, 3.003, 7.625], [5.554, 6.091, 9.146], [3.45, 5.982, 5.057], [4.714, 7.895, 1.771], [1.724, 9.835, 6.63], [4.024, 10.586, 5.241], [8.725, 7.922, 10.212], [2.493, 10.384, 8.894], [0.101, 6.548, 4.442], [10.358, 1.023, 6.198], [4.302, 5.542, 2.657], [6.444, 8.499, 7.432], [6.681, 1.657, 3.049], [1.877, 1.058, 4.152], [2.076, 6.814, 2.611], [0.169, 9.816, 4.235], [2.77, 1.943, 6.371], [6.615, 7.191, 3.619], [1.115, 4.91, 5.84], [3.413, 4.637, 7.504], [3.092, 2.294, 8.901], [8.985, 2.441, 8.211], [2.087, 8.1, 4.718], [8.832, 0.91, 4.111], [9.092, 4.719, 2.929], [0.137, 0.446, 9.944], [2.171, 7.027, 7.043], [4.923, 2.698, 5.396], [3.054, 3.319, 3.774], [6.294, 3.514, 8.033], [10.586, 6.066, 0.604], [4.93, 8.058, 5.555], [2.829, 5.948, 0.052], [8.178, 4.835, 9.578], [7.539, 6.194, 7.388], [4.068, 1.335, 2.685], [0.741, 5.177, 8.798], [6.18, 9.802, 2.293], [7.769, 0.118, 7.096], [2.417, 0.782, 0.747], [9.025, 7.836, 2.649], [0.938, 8.397, 9.277], [6.534, 4.274, 3.444], [7.12, 9.75, 4.801], [4.976, 0.743, 0.109], [0.535, 8.86, 1.156], [10.078, 3.125, 4.728], [5.753, 5.333, 5.963], [9.345, 4.496, 6.912], [8.518, 10.378, 1.705], [8.276, 2.819, 1.444], [3.052, 9.431, 3.15], [5.769, 3.611, 0.21], [8.196, 5.546, 4.999], [1.968, 3.981, 1.312], [7.574, 1.22, 10.193], [0.184, 1.65, 2.321], [10.345, 3.554, 10.426]], "Zr": [[1.483, 1.109, 7.613], [7.329, 8.173, 1.575], [8.107, 2.979, 3.776], [7.159, 7.353, 5.627], [4.233, 6.558, 7.02]]}}, "structure_relaxed_by_dft": {"cubic_cell_side_angstrom": 10.563, "positions_angstrom": {"Al": [[3.567, 1.699, 4.644], [1.463, 9.809, 10.421], [2.219, 9.863, 4.822], [1.198, 4.866, 10.447], [7.431, 4.596, 6.501], [7.548, 5.732, 3.195], [0.067, 1.205, 4.096], [3.469, 0.916, 9.836], [9.784, 4.016, 8.666], [6.384, 4.545, 9.481], [10.431, 7.71, 10.49], [2.13, 8.601, 7.935], [9.597, 2.693, 6.484], [7.458, 0.065, 3.184], [1.66, 6.511, 5.37], [10.0, 5.019, 5.095], [1.608, 4.514, 7.408], [2.813, 5.453, 1.784]], "Hf": [[2.202, 2.157, 2.253], [5.644, 9.994, 6.246], [7.212, 1.576, 8.264], [4.223, 7.421, 10.354], [4.313, 2.787, 7.348], [4.681, 4.438, 4.303], [9.056, 10.016, 5.67], [9.492, 1.213, 0.663], [7.248, 7.407, 8.894], [3.855, 7.503, 3.591], [0.409, 8.062, 3.082], [6.29, 1.95, 1.079], [4.211, 10.017, 1.697], [8.98, 4.728, 0.928]], "O": [[5.284, 0.939, 7.659], [3.822, 8.026, 8.423], [8.933, 8.138, 6.06], [3.117, 9.021, 0.256], [7.731, 2.881, 5.843], [6.138, 8.292, 10.321], [7.427, 6.034, 1.373], [0.637, 3.005, 7.605], [5.536, 6.07, 9.126], [3.437, 5.97, 5.041], [4.712, 7.879, 1.761], [1.704, 9.814, 6.616], [4.012, 10.558, 5.229], [8.71, 7.911, 10.191], [2.516, 10.342, 8.863], [0.097, 6.545, 4.427], [10.318, 1.016, 6.221], [4.299, 5.536, 2.65], [6.427, 8.476, 7.411], [6.667, 1.642, 3.074], [1.872, 1.064, 4.135], [2.076, 6.804, 2.597], [0.188, 9.803, 4.227], [2.746, 1.94, 6.366], [6.572, 7.165, 3.601], [1.112, 4.892, 5.81], [3.396, 4.625, 7.487], [3.059, 2.299, 8.892], [8.946, 2.449, 8.207], [2.092, 8.083, 4.707], [8.817, 0.899, 4.108], [9.081, 4.707, 2.941], [0.172, 0.483, 9.857], [2.159, 7.009, 7.024], [4.914, 2.684, 5.387], [3.047, 3.314, 3.762], [6.275, 3.511, 8.013], [0.006, 6.051, 0.611], [4.918, 8.043, 5.542], [2.824, 5.919, 0.051], [8.16, 4.838, 9.561], [7.517, 6.181, 7.365], [4.076, 1.335, 2.673], [0.727, 5.175, 8.775], [6.169, 9.794, 2.278], [7.719, 0.132, 7.041], [2.421, 0.769, 0.738], [9.006, 7.831, 2.647], [0.932, 8.381, 9.247], [6.514, 4.253, 3.426], [7.119, 9.686, 4.784], [4.975, 0.733, 0.104], [0.529, 8.857, 1.145], [10.064, 3.088, 4.713], [5.73, 5.308, 5.948], [9.315, 4.493, 6.884], [8.504, 10.381, 1.695], [8.261, 2.805, 1.451], [3.03, 9.414, 3.136], [5.755, 3.584, 0.215], [8.165, 5.538, 4.98], [1.956, 3.967, 1.315], [7.565, 1.218, 10.169], [0.182, 1.646, 2.297], [10.319, 3.53, 10.4]], "Zr": [[1.444, 1.098, 7.638], [7.315, 8.157, 1.561], [8.081, 2.956, 3.778], [7.151, 7.35, 5.608], [4.22, 6.538, 7.01]]}}, "run_times": ["melt and quench on the learned potential PET-MAD-S 1.6 (with VASP's single points, to correct its pressure), 6 runs (99 to 102 atoms): 7,444 to 11,850 s each on 4 vCPUs (AMD EPYC).", "r²SCAN+rVV10 relaxation in VASP, 6 runs (99 to 102 atoms): 379 to 1,220 s each on 16 vCPUs (AMD EPYC).", "r²SCAN response to a field in VASP, 4 runs (99 to 102 atoms): 1,440 to 2,029 s each on 16 vCPUs (AMD EPYC).", "r²SCAN+rVV10 force constants in VASP, 4 runs (99 to 102 atoms): 436 to 1,321 s each on 16 vCPUs (AMD EPYC, Intel Xeon).", "r²SCAN+rVV10 elastic constants in VASP, 5 runs (99 to 102 atoms): 878 to 1,133 s each on 16 vCPUs (AMD EPYC).", "HSE06 levels in VASP, 4 runs (99 to 102 atoms): 156 to 303 s each on 16 vCPUs (AMD EPYC).", "r²SCAN optical spectrum in VASP, 4 runs (99 to 102 atoms): 506 to 950 s each on 16 vCPUs (AMD EPYC, Intel Xeon).", "r²SCAN+rVV10 elastic constants in VASP, with no result: 914 s on 16 vCPUs (AMD EPYC)."]}